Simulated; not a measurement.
{"step": "CH3Cl* → CH3* + Cl*", "face": "C49-TiSi₂(021)", "about": "Part of a network of reactions for the thermal atomic layer deposition of TiSi2 on itself. The slab was cut from the crystal at rev-vdW-DF2's lattice (a = 3.537, b = 13.585, c = 3.572 Å), and is 8.6 Å thick, with its lowest 56% of atoms held and Si outermost. In rev-vdW-DF2 it had the lowest surface energy, by only 0.1%, of 34 endings of 9 low-index faces that aren't polar, each in its smallest cell, at chemical potentials midway between those of the film's equilibria with its two neighbouring solids. In rev-vdW-DF2's tests of this slab with Cl, CO and an adatom, a finer k-mesh than the energies' moved an energy of adsorption by up to 0.010 eV (0.7%), a wider cell (where the site was the same) by 0.01 eV (0.8%), and more held layers by 0.04 eV (3.3%), where the percentages are of those energies' mean size. By rev-vdW-DF2's static energies this ending would take up more Si even at the film's Si-poor limit, so a lone fragment here binds to a face that would probably be partly covered. The solid TiSi2 of a cycle's reactions is the usual form, against which this one's static energy is -0.015 eV an atom in rev-vdW-DF2. The film is taken to be this form of the crystal, though it may grow in another, or be amorphous.", "method": "Plane-wave PAW DFT in our DFT code. rev-vdW-DF2 made the structures and vibrations, from starts that learned potentials proposed, and r²SCAN+rVV10, optB88-vdW and RPBE are single points on those structures. optB88-vdW is close kin to rev-vdW-DF2, so their agreement shows little, and RPBE has no dispersion, so it binds large fragments too weakly. A star marks what is adsorbed. Each fragment is alone in its cell on a clean face, where a film that grows is crowded and rough. Energies are electronic, with no zero-point energy unless they say so. The slab is Ti30Si60, with its lowest 50 atoms held, in a cell of 1.36 nm² by 25 Å, with a dipole correction. Its k-mesh is 2×2 shifted for structures and 3×3 for energies, which are extrapolated from a Gaussian smearing of 0.2 eV. Each energy had a search for lower electronic states. rev-vdW-DF2's also tested for a magnet, and the other methods have spin only where it found one. Wavenumbers are with the slab held still, so by the reduced mass the stretch of a bond to one of its atoms is too low, by up to about half where that atom is much the lighter. Reactants and products are each at their lowest found, and apart, from runs that aren't among those timed here. Free molecules and solids were relaxed in rev-vdW-DF2 too, in cells and meshes of their own, and each method has one cutoff for them and the slab. Atoms count as bonded within 1.22 times the sum of their covalent radii plus 0.1 Å, and hollows of different stacking aren't told apart.", "search": "The learned potential PET-MAD began 18 scans and 40 guesses with the bonds half made, and refined the lowest, which it also tried at 24 other places. Another learned potential climbed from 32 copies of the lowest tops. DFT tried 3 of the lowest paths, and a lower one may exist. Moves between sites and conformers are taken to be faster than the step. One calculator jumped between all these structures, which is the likely cause of any warning on its trajectory's energy.", "known_errors": ["Against 15 barriers of small molecules on Ru, Rh, Ir and NiAl, derived from measurements (three are those of functionals that match molecular beams, one of them RPBE), the mean absolute error was 0.41 eV (46% of the mean size) in rev-vdW-DF2, 0.50 (55%) in r²SCAN+rVV10, 0.35 (39%) in optB88-vdW and 0.16 (18%) in RPBE. On average rev-vdW-DF2 put the 7 from the gas 0.56 eV (77%) too low, the 5 splittings on the surface 0.29 eV (31%) too low and the 3 recombinations 0.28 eV (22%) too high. In rev-vdW-DF2, 29 differences between them of over 0.2 eV (0.87 on average) were 58% off, and 86% had the right sign. So rev-vdW-DF2 missed our pass mark (0.2 eV and 25%, with differences under 50% off and 85% right in sign). RPBE met it. Trends between faces are barely tested. No measured case had a halogen, a precursor or a large ligand, or was on Mo or a silicide.", "A random 162 steps were searched again on PET-MAD alone, about three times as hard and from another seed. In rev-vdW-DF2 its top was over 0.1 eV lower (about 14% of a typical barrier) in 24, and that much higher in 11. Only 10 of the lower ones were converged saddles that lead to the products, and those were at most 0.5 eV lower.", "As a test of the program alone, VASP made r²SCAN+rVV10 single points on the same structures for 1099 steps of smaller fragments without spin. Its barriers differed from our DFT code's by a mean 0.004 eV (0.6% of their mean size), and by at most 0.03."], "outcome": "The top is a saddle that was converged on DFT's forces, with a negative curvature along its mode. DFT relaxations from its two sides gave the structures before and after it. Those could stop at 0.05 eV/Å, so either may be a shelf and no true minimum.", "top_above_the_reactants_eV": {"rev-vdW-DF2": 0.45, "r²SCAN+rVV10": 0.33, "optB88-vdW": 0.45, "RPBE": 0.68, "range": "0.35 eV, 73% of their mean size (0.12 eV without RPBE)"}, "top_above_the_free_molecule_eV": {"rev-vdW-DF2": 0.17, "r²SCAN+rVV10": 0.04, "optB88-vdW": 0.12, "RPBE": 0.75, "range": "0.71 eV, 263% of their mean size (0.13 eV without RPBE)", "signs": "agree"}, "reaction_energy_eV": {"rev-vdW-DF2": -2.31, "r²SCAN+rVV10": -2.58, "optB88-vdW": -2.24, "RPBE": -1.84, "range": "0.74 eV, 33% of their mean size (0.34 eV without RPBE)", "signs": "agree"}, "rates": {"about": "By transition-state theory, at kT/h over the highest in free energy of the top and the two sides, with no tunnelling, diffusion or count of equivalent paths. Where two fragments meet, a constant is per site, and is to be multiplied by both coverages. The adsorbate's atoms vibrate harmonically on a rigid slab, with imaginary modes and those under 50 cm⁻¹ raised to that, which understates the entropy of what is loosely bound.", "°C": [200, 300, 400], "forward": {"rev-vdW-DF2_zero_point_change_to_the_top_eV": -0.1, "rev-vdW-DF2_prefactor_over_the_top_at_300_°C_per_s": "1.3e+12", "log10_rate_constant_per_s": {"rev-vdW-DF2": [8.3, 9.0, 9.6], "r²SCAN+rVV10": [9.6, 10.1, 10.5], "optB88-vdW": [8.3, 9.0, 9.5], "RPBE": [5.9, 7.0, 7.9], "range": [3.7, 3.1, 2.6], "range_without_RPBE": [1.3, 1.1, 1.0]}}, "backward": {"rev-vdW-DF2_zero_point_change_to_the_top_eV": -0.06, "rev-vdW-DF2_prefactor_over_the_top_at_300_°C_per_s": "2.3e+14", "log10_rate_constant_per_s": {"rev-vdW-DF2": [-14.4, -9.3, -5.7], "r²SCAN+rVV10": [-16.1, -10.7, -6.9], "optB88-vdW": [-13.8, -8.8, -5.2], "RPBE": [-11.8, -7.2, -3.9], "range": [4.3, 3.5, 3.0], "range_without_RPBE": [2.3, 1.9, 1.7]}}, "from_the_gas": {"about": "Of an ideal gas that is trapped at every collision, and then either leaves or takes this step, on 15 sites a nm².", "collisions_per_site_and_s_at_10_Pa": [11000.0, 10000.0, 9500.0], "log10_chance_per_collision": {"rev-vdW-DF2": [-3.4, -3.0, -2.7], "r²SCAN+rVV10": [-2.1, -1.9, -1.7], "optB88-vdW": [-2.9, -2.6, -2.3], "RPBE": [-9.6, -8.1, -7.0], "range": [7.5, 6.2, 5.3], "range_without_RPBE": [1.3, 1.1, 1.0]}}}, "in_rev-vdW-DF2": {"apart": {"CH3Cl*": "no bond to the slab", "CH3*": "C to 1 Si; H to 1 Ti", "Cl*": "Cl to 1 Si and 1 Ti"}, "along_the_path": {"before": {"eV_against_the_top_on_the_structures_mesh": -0.45, "parting_C1–Cl5_Å": 1.83, "bonded": "Cl to 1 Ti"}, "top": {"eV_against_the_top_on_the_structures_mesh": 0.0, "parting_C1–Cl5_Å": 2.34, "bonded": "Cl to 1 Si and 1 Ti"}, "after": {"eV_against_the_top_on_the_structures_mesh": -2.3, "parting_C1–Cl5_Å": 4.05, "bonded": "C to 1 Si; Cl to 1 Si and 1 Ti"}}, "at_the_top": {"bonds_to_the_slab_Å": {"Cl5–Si(s)": [2.35], "Cl5–Ti(s)": [2.55]}, "own_bonds_Å": {"C1–H2": 1.09, "C1–H3": 1.09, "C1–H4": 1.09}, "bader_charge_e": -0.46, "bader_charges_e": {"C1": -0.06, "H2": 0.05, "H3": 0.05, "H4": 0.05, "Cl5": -0.56}, "work_function_eV": {"clean": 4.95, "with_it": 4.63}, "d_band_centre_of_the_bonded_atoms_when_clean_eV": 1.01, "moment_of_the_cell_μB": 0.72, "largest_move_of_a_slab_atom_Å": 0.28, "wavenumbers_cm-1": "330i 26 52 81 118 160 182 539 551 858 1365 1367 3012 3175 3183", "structure_Å": "C1 0.00 0.00 3.18; H2 0.93 0.38 2.76; H3 -0.82 0.71 3.32; H4 0.06 -0.85 3.85; Cl5 -0.83 -1.12 1.30; Ti(s) -0.06 -0.25 -0.96; Si(s) -1.84 -2.31 -0.47"}}, "notes": ["No barrier was sought between the gas and its adsorbed state."], "run_times": ["a search for a fragment's poses with the learned potential PET-MAD (95 atoms): 182 s on 16 vCPUs (AMD EPYC).", "a search for a step's saddles with the learned potential PET-MAD (95 atoms): 2,195 s on 16 vCPUs (AMD EPYC).", "rev-vdW-DF2 search for a saddle and its ends in our DFT code, with the learned potential PET-MAD choosing the steps, 3 runs (95 atoms): 541 to 1,283 s each on 16 vCPUs (AMD EPYC, Intel Xeon).", "rev-vdW-DF2 relaxation of a slab in our DFT code (90 atoms): 52 s on 16 vCPUs (Intel Xeon).", "rev-vdW-DF2 single point on a slab in our DFT code, with a search for lower electronic states, 4 runs (90 to 95 atoms): 31 to 1,715 s each on 16 vCPUs (AMD EPYC, Intel Xeon).", "r²SCAN+rVV10 single point on a slab in our DFT code, with a search for lower electronic states, 3 runs (90 to 95 atoms): 119 to 555 s each on 16 vCPUs (AMD EPYC, Intel Xeon).", "optB88-vdW single point on a slab in our DFT code, with a search for lower electronic states, 3 runs (90 to 95 atoms): 33 to 746 s each on 16 vCPUs (AMD EPYC, Intel Xeon).", "RPBE single point on a slab in our DFT code, with a search for lower electronic states, 3 runs (90 to 95 atoms): 44 to 298 s each on 16 vCPUs (AMD EPYC).", "searches for saddles and their ends with a learned potential, and not DFT (95 atoms): 25 s on one shared H100.", "rev-vdW-DF2 force constants of an adsorbate by finite differences in our DFT code, 2 runs (95 atoms): 620 to 2,130 s each on 16 vCPUs (Intel Xeon)."]}